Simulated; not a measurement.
{"reaction": "AlCl3(SMe2) → AlCl3 + Me2S", "what": "Loss of SMe2 from trichloro(dimethyl sulfide)aluminium as a neutral molecule, in the gas", "ligands": {"SMe2": "dimethyl sulfide"}, "about": "Each species is calculated as one uncharged molecule in vacuum, in its lowest form found, whatever its form in a real solid, liquid or vapour. Molecules are chosen to fill series, and some have never been made.", "series": ["Loss of SMe2 from MCl3(SMe2) as a neutral molecule, in the gas", "Loss of L from AlCl3L as a neutral molecule, in the gas", "Loss of SMe2 from Al(SMe2)Z3 as a neutral molecule, in the gas"], "method": {"program": "The DFT code, in Gaussian basis sets, with all electrons and scalar relativity (X2C).", "structures": "Shapes, conformers and spins were searched with the learned potential OrbMol-v2. The lowest few of each spin were then relaxed in PBE0-D3(BJ), which also gave the harmonic vibrations. That used x2c-TZVPPall on C and H, and the energies' basis on other atoms.", "energies": "Single points on those structures, each with a search for lower electronic states, in x2c-TZVPPall (quadruple zeta from K on) with added diffuse functions, and with no counterpoise correction. Open shells are unrestricted, and so is a singlet where that lowers it. Each species has the spin that is lowest in ωB97M-V, which is the main method. ωB97M(2) is a double hybrid.", "CCSD(T)": "On restricted Hartree–Fock orbitals, in x2c-TZVPPall, plus MP2's change on going to x2c-QZVPPall with added diffuse functions. Hf to Hg instead have cc-pwCVTZ-PP and cc-pwCVQZ-PP, with core potentials. The valence is correlated, with any shells just under it, and the rest is frozen. It isn't extrapolated to a complete basis.", "thermal_terms": "An ideal gas at 1 bar, of rigid rotors with PBE0-D3(BJ)'s unscaled harmonic vibrations. The entropy of modes under about 100 cm⁻¹ is damped by Grimme's formula. Only one conformer counts, so entropies and free energies of floppy molecules are rough. All the methods share these terms, and the spin–orbit shift.", "charges_and_bond_orders": "Intrinsic charges and spin populations come from the DFT code's own form of intrinsic atomic orbitals, and bond orders are Wiberg–Mayer indices in similar orbitals.", "spin_orbit_coupling": "Only degenerate radicals' first-order lowering is counted, from their PBE0 orbitals, or for a free atom from the DFT code's built-in PBE atom."}, "check_against_measurements": "On 25 measured binding enthalpies of neutral ligands (mostly CO on transition metals, and amines and ethers on group 13), ωB97M-V is off by a mean of 13 kJ/mol (12%), and misses the marks that were set beforehand. Its changes between like molecules are 52% off, and 23 of the 27 clear ones have the right sign. The other methods' mean errors are PBE0-D3(BJ) 14% (a miss), r²SCAN-D4 17% (a miss), ωB97M(2) 27% (a miss), CCSD(T) 9.9% on 18. CCSD(T)'s leaves out 2 cases with a free Cu atom or opposed spins, withheld by a rule made after this check showed that such values can be far off.", "check_of_the_search": "Of 139 random reactions that were searched again, with 2.5 times the effort and other random starts, 0 of 263 species and 2 of 32 saddles came out over 4 kJ/mol lower. The largest fall in a barrier was 41 kJ/mol (13%). The reaction enthalpies moved by a mean of 0.1 kJ/mol (0.04%). That leaves out 1 whose repeat hadn't ended.", "products_less_reactants": {"enthalpy_at_298_K_kJ_per_mol": {"ωB97M-V": 121.8, "PBE0-D3(BJ)": 129.6, "r²SCAN-D4": 126.0, "ωB97M(2)": 121.6, "CCSD(T)": 119.0}, "agreement": "The 5 values agree on its sign. They span 11 kJ/mol, or 9% of ωB97M-V's.", "its_parts_kJ_per_mol": {"ωB97M-V electronic energy": 128.4, "spin–orbit shift": 0.0, "PBE0-D3(BJ) zero-point energy": -6.0, "heating to 298 K": -0.6}, "PBE0-D3(BJ)_entropy_at_298_K_J_per_mol_K": 155, "ωB97M-V_Gibbs_energy_at_1_bar_kJ_per_mol": {"298 K": 76, "500 K": 42, "700 K": 10}, "D3(BJ)_dispersion's_part_of_PBE0's_value_kJ_per_mol": 19.7}, "the_broken_bond_in_PBE0-D3(BJ)": {"ligand": "SMe2", "distances_Å": {"Al–S": 2.384}, "bond_order": 0.52, "relaxed_force_constant_N_per_m": 99, "ligand's_intrinsic_charge_e": 0.35, "ligand's_Bader_charge_e": 0.05, "electronic_energy_to_part_the_unrelaxed_fragments_kJ_per_mol": 168, "their_relaxation_afterwards_kJ_per_mol": {"the rest": -30, "the ligand": -2}}, "ceilings_on_the_rate": {"method": "A rough ceiling, as no path was searched: the equilibrium constant, times the rate at which the two products would rejoin if every collision of hard spheres 5 Å across did so, and at most kT/h. A barrier to rejoining, a change of spin or the need to line up makes the real rate lower, perhaps by powers of ten. It's the forward rate alone, in the high-pressure limit, so a small molecule at a reactor's pressure can be far slower, and a surface far faster. The rates aren't checked against measurements, and an error of 10 kJ/mol changes one 8-fold at 300 °C. The methods share their entropies, whose error can be tenfold too, and isn't in the spread.", "200 °C": {"log10_of_the_rate_per_s": {"ωB97M-V": 4.6, "PBE0-D3(BJ)": 3.7, "r²SCAN-D4": 4.1, "ωB97M(2)": 4.6, "CCSD(T)": 4.9}, "spread_across_methods_in_powers_of_ten": 1.2, "in_ωB97M-V": {"set_by": "the products' parting", "ΔH_kJ_per_mol": 119, "log10_of_the_prefactor_of_exp(−ΔH/RT)_per_s": 17.7}}, "300 °C": {"log10_of_the_rate_per_s": {"ωB97M-V": 6.9, "PBE0-D3(BJ)": 6.2, "r²SCAN-D4": 6.6, "ωB97M(2)": 7.0, "CCSD(T)": 7.2}, "spread_across_methods_in_powers_of_ten": 1.0, "in_ωB97M-V": {"set_by": "the products' parting", "ΔH_kJ_per_mol": 117, "log10_of_the_prefactor_of_exp(−ΔH/RT)_per_s": 17.6}}, "400 °C": {"log10_of_the_rate_per_s": {"ωB97M-V": 8.6, "PBE0-D3(BJ)": 8.0, "r²SCAN-D4": 8.2, "ωB97M(2)": 8.6, "CCSD(T)": 8.8}, "spread_across_methods_in_powers_of_ten": 0.8, "in_ωB97M-V": {"set_by": "the products' parting", "ΔH_kJ_per_mol": 116, "log10_of_the_prefactor_of_exp(−ΔH/RT)_per_s": 17.6}}}, "species": [{"species": "AlCl3(SMe2)", "name": "trichloro(dimethyl sulfide)aluminium", "formula": "C2H6AlCl3S", "spin": "singlet", "starts_relaxed": {"by the learned potential": 32, "by DFT, until clearly higher": 1}, "in_PBE0-D3(BJ)": {"bonds_to_the_centre": [{"ligand": "Cl", "count": 1, "distances_Å": {"Al–Cl": 2.119}, "bond_order": 0.83, "relaxed_force_constant_N_per_m": 223, "ligand's_intrinsic_charge_e": -0.41}, {"ligand": "Cl", "count": 2, "distances_Å": {"Al–Cl": 2.107}, "bond_order": 0.85, "relaxed_force_constant_N_per_m": 236, "ligand's_intrinsic_charge_e": -0.41}, {"ligand": "SMe2", "count": 1, "distances_Å": {"Al–S": 2.384}, "bond_order": 0.52, "relaxed_force_constant_N_per_m": 99, "ligand's_intrinsic_charge_e": 0.35}], "angles_degrees": {"Cl–Al–Cl": [115, 118], "Cl–Al–S": [101, 102]}, "centre's_charge_e": {"intrinsic": 0.87, "Bader": 2.41}, "dipole_moment_D": 6.22, "highest_filled_level_eV": -8.55, "orbital_gap_eV": 7.92, "zero_point_energy_kJ_per_mol": 217.5, "entropy_at_298_K_J_per_mol_K": 441, "strongest_harmonic_infrared_bands_[cm⁻¹,km/mol]": [[327, 18], [399, 81], [552, 137], [572, 142], [1463, 20]], "atoms_Å": "Al 0.000 0.000 0.000; Cl 0.822 1.794 -0.771; Cl -1.946 -0.458 -0.667; Cl 0.500 -0.429 2.002; C 1.060 -1.162 -2.851; S 1.262 -1.671 -1.139; C 2.944 -1.140 -0.798; H 1.295 -0.104 -2.956; H 0.016 -1.335 -3.107; H 1.703 -1.775 -3.481; H 3.634 -1.751 -1.377; H 3.112 -1.299 0.266; H 3.057 -0.083 -1.036"}}, {"species": "AlCl3", "name": "aluminium trichloride", "formula": "AlCl3", "spin": "singlet", "starts_relaxed": {"by the learned potential": 16, "by DFT, until clearly higher": 3}, "in_PBE0-D3(BJ)": {"bonds_to_the_centre": [{"ligand": "Cl", "count": 3, "distances_Å": {"Al–Cl": 2.068}, "bond_order": 0.96, "relaxed_force_constant_N_per_m": 283, "ligand's_intrinsic_charge_e": -0.35}], "angles_degrees": {"Cl–Al–Cl": [120]}, "centre's_charge_e": {"intrinsic": 1.05, "Bader": 2.4}, "dipole_moment_D": 0.0, "highest_filled_level_eV": -9.4, "orbital_gap_eV": 7.9, "zero_point_energy_kJ_per_mol": 12.7, "entropy_at_298_K_J_per_mol_K": 313, "strongest_harmonic_infrared_bands_[cm⁻¹,km/mol]": [[143, 14], [202, 31], [624, 345]], "atoms_Å": "Al 0.000 0.000 0.000; Cl 0.428 1.221 -1.613; Cl 1.444 -0.356 1.436; Cl -1.870 -0.864 0.178"}}, {"species": "Me2S", "name": "dimethyl sulfide", "formula": "C2H6S", "smiles": "CSC", "spin": "singlet"}], "run_times": ["search over shapes, conformers and spins, with the learned potential OrbMol-v2, 3 runs (4 to 13 atoms): 14 to 48 s each on 4 vCPUs (AMD EPYC).", "PBE0-D3(BJ) relaxations and vibrations, in the DFT code (13 atoms): 120 s on 8 vCPUs (AMD EPYC).", "single points in four functionals, with PBE0's charges and bond orders, in the DFT code (13 atoms): 77 s on 8 vCPUs (AMD EPYC).", "PBE0-D3(BJ) relaxations and vibrations, in the DFT code, 2 runs (4 to 9 atoms): 12 to 50 s each on 4 vCPUs (AMD EPYC).", "single points in four functionals, with PBE0's charges and bond orders, in the DFT code, 2 runs (4 to 9 atoms): 18 to 29 s each on 4 vCPUs (AMD EPYC).", "CCSD(T) in a triple-zeta basis, and MP2 in a quadruple-zeta one, in the DFT code (13 atoms): 116 s on 16 vCPUs (AMD EPYC).", "CCSD(T) in a triple-zeta basis, and MP2 in a quadruple-zeta one, in the DFT code, 2 runs (4 to 9 atoms): 6 to 10 s each on 8 vCPUs (AMD EPYC).", "PBE0-D3(BJ) single points of the two unrelaxed fragments, in the DFT code (4 atoms): 6 s on 4 vCPUs (AMD EPYC)."]}